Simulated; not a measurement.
{"formula": "SrGa3CmO7", "space_group": "Cmm2", "property": "electric field gradients and quadrupole couplings", "method": {"name": "r²SCAN", "program": "dft", "known_error": "In our tests on 74 crystals, none a known magnet or with a U, 83 quadrupole couplings lay typically 10% from the measured ones, but small ones can be far off, and in four salts with nearly degenerate d orbitals Fe's Mössbauer splittings were mostly 1.6 to 3 times too large."}, "notes": ["The gradients are for atoms at rest. Vzz is the tensor's principal value of largest size. A coupling is the size of eQVzz/h, for the isotope's tabulated quadrupole moment Q (Stone, IAEA, INDC(NDS)-0833, 2021). A site's number counts its element's sites in the structure's order.", "Spin–orbit coupling is left out, which can move the gradients at and beside Cm. In our tests it moved some heavy elements' by next to nothing, and Bi's in Bi₂Se₃ by over half.", "The gradients are those of the magnetic state, whose order, uneven filling of the orbitals or slight distortion can give a site a gradient or an asymmetry that the structure's symmetry forbids. Where it makes a site's atoms differ, the largest is given. An NQR line leaves out the hyperfine field of that order, which would split it.", "The remaining notes are on the crystal's structure and ground state.", "Nearly all the compounds of Cm from which the hull is built are copies of like elements' compounds, so a missing competing phase is likelier than usual.", "The gap in r²SCAN is typically 20 to 30% too narrow, by our tests.", "With spin–orbit coupling a gap in r²SCAN is usually too narrow, so it needn't be nearer the real one than the gap without.", "r²SCAN can choose the wrong magnetic order, or give one to a crystal that really has none."], "caution": "Some of these results are doubtful; see the notes after them.", "structure": {"cell": {"a": 11.242, "b": 11.367, "c": 5.29}, "sites": [["Sr", "4e", 0, 0.1617, 0], ["Ga", "4c", 0.25, 0.25, 0.4941], ["Ga", "4d", 0.1472, 0, 0.5258], ["Ga", "4e", 0, 0.3581, 0.4565], ["Cm", "4d", 0.3387, 0, 0.9785], ["O", "2a", 0, 0, 0.6693], ["O", "2b", 0, 0.5, 0.2851], ["O", "4d", 0.1533, 0, 0.1869], ["O", "4e", 0, 0.3713, 0.7971], ["O", "8f", 0.1267, 0.2915, 0.2877], ["O", "8f", 0.2195, 0.1231, 0.702]], "relaxed_in": "r²SCAN", "starting_structure": "a guess, made by putting other elements into another crystal's structure, with its cell estimated from like compounds, by learned potentials and a fit to DFT's volumes"}, "values": {"sites": {"Sr": {"Vzz_1e21_V_per_m2": -8.39, "asymmetry": 0.42, "isotope": "87Sr", "quadrupole_coupling_size_MHz": 61.9, "highest_NQR_line_MHz": 10.2}, "Ga1": {"Vzz_1e21_V_per_m2": 2.5, "asymmetry": 0.84, "Vzz_axis": "at 69° to its shortest bond (to O)", "isotope": "69Ga", "quadrupole_coupling_size_MHz": 10.3, "highest_NQR_line_MHz": 5.73}, "Ga2": {"Vzz_1e21_V_per_m2": -6.68, "asymmetry": 0.44, "Vzz_axis": "towards a neighbouring O", "isotope": "69Ga", "quadrupole_coupling_size_MHz": 27.6, "highest_NQR_line_MHz": 14.3}, "Ga3": {"Vzz_1e21_V_per_m2": -6.25, "asymmetry": 0.6, "Vzz_axis": "towards a neighbouring O", "isotope": "69Ga", "quadrupole_coupling_size_MHz": 25.8, "highest_NQR_line_MHz": 13.7}, "Cm": {"Vzz_1e21_V_per_m2": null}, "O1": {"Vzz_1e21_V_per_m2": 5.75, "asymmetry": 0.61, "isotope": "17O", "quadrupole_coupling_size_MHz": 3.56, "highest_NQR_line_MHz": 1.0}, "O2": {"Vzz_1e21_V_per_m2": -3.45, "asymmetry": 0.61, "isotope": "17O", "quadrupole_coupling_size_MHz": 2.14, "highest_NQR_line_MHz": 0.604}, "O3": {"Vzz_1e21_V_per_m2": 6.5, "asymmetry": 0.25, "isotope": "17O", "quadrupole_coupling_size_MHz": 4.02, "highest_NQR_line_MHz": 1.19}, "O4": {"Vzz_1e21_V_per_m2": 6.77, "asymmetry": 0.17, "isotope": "17O", "quadrupole_coupling_size_MHz": 4.19, "highest_NQR_line_MHz": 1.25}, "O5": {"Vzz_1e21_V_per_m2": -5.17, "asymmetry": 0.64, "isotope": "17O", "quadrupole_coupling_size_MHz": 3.2, "highest_NQR_line_MHz": 0.899}, "O6": {"Vzz_1e21_V_per_m2": -5.05, "asymmetry": 0.7, "isotope": "17O", "quadrupole_coupling_size_MHz": 3.13, "highest_NQR_line_MHz": 0.87}}}, "ground_state": {"method": "r²SCAN", "program": "dft", "energy_above_hull_meV_per_atom": 3, "magnetic_order": "antiferromagnetic"}, "notes_on_the_results": {"notes": ["In 10²¹ V/m², Vzz comes out as −55.2 (asymmetry 0.17) at Cm. That isn't given as a value, since the f shell may be partly filled, and this calculation can't be relied on for which of its orbitals are filled.", "By Löwdin's projections, Ga1's p orbital along the axis of Vzz holds 0.42 electrons, and the two across it 0.43 each on average; Ga2's p orbital along the axis of Vzz holds 0.46 electrons, and the two across it 0.43 each on average; Ga3's p orbital along the axis of Vzz holds 0.46 electrons, and the two across it 0.43 each on average. These counts move charge from anions to cations, so they compare only between sites with like neighbours, and to about 0.03 electron. In our tests an imbalance of under 0.2 electron followed the gradient poorly.", "Where the asymmetry is near 1, Vzz's sign and axis say little."]}, "run_times": {"this_property": ["r²SCAN single point with electric field gradients (24 atoms, 128 k-points, spin-polarised): 2.0 min on 16 vCPUs (Intel Xeon).", "r²SCAN single point (24 atoms, 128 k-points, spin-polarised): 2.0 min on 16 vCPUs (Intel Xeon).", "Together these used 63 vCPU-minutes."]}}